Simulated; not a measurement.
{"formula": "Sr5InGa2", "space_group": "I4/mcm", "property": "Bader charges", "method": {"name": "r²SCAN, with Bader's analysis of the density", "program": "our DFT code", "known_error": "In our tests on over 100 crystals, our DFT code's and VASP's mean charges of an element differed by 0.01 e in the median, and by about 0.3 e at most, in perchlorates, where our DFT code's match a calculation with all the electrons."}, "notes": ["Sites are numbered by element in the order of the structure's list, and are given only where an element's atoms differ by 0.05 e or more.", "A Bader charge is not an oxidation state: in a salt it's usually smaller, and in an alloy it also counts how the atoms share the space.", "Our own script averages the atoms' charges, and gives any maximum of the density on a bond between two like atoms of a non-metal or metalloid to those atoms."], "caution": "Some of these results are doubtful; see the notes after them.", "structure": {"cell": {"a": 8.474, "c": 16.387}, "sites": [["Sr", "4c", 0, 0, 0], ["Sr", "16l", 0.179, 0.679, 0.1412], ["In", "4a", 0, 0, 0.25], ["Ga", "8h", 0.3976, 0.8976, 0]], "relaxed_in": "r²SCAN", "starting_structure": "a calculated one from the Alexandria database"}, "values": {"mean_charges_e": null}, "ground_state": {"method": "r²SCAN", "program": "our DFT code", "energy_above_hull_meV_per_atom": 0, "magnetic_order": "ferromagnetic"}, "notes_on_the_results": {"notes": ["A run for this analysis departs from the ground state's: a moment differs by 0.39 μB. So one of the two isn't converged, or they are in different states. For that reason its figures, which follow, don't count as the crystal's values.", "Bader charges, in e, as each element's mean: Sr +1.23, In −2.78 and Ga −1.68.", "Where an element's atoms differ, their charges by site are: Sr1 +1.18 and Sr2 +1.24.", "The atoms' regions have mean volumes, in Å³, of: Sr 25.5, In 77.1 and Ga 44.7.", "The remaining notes are on the crystal's structure and ground state.", "DFT often gives a metal weak moments that the real one lacks, so this one's may not be real."]}, "run_times": {"this_property": ["Our DFT code, r²SCAN single point with Bader charges, 2 runs (16 atoms, 147 k-points, spin-polarised): 1.7 to 2.2 min each on 16 vCPUs (AMD EPYC)."]}}